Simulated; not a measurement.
{"formula": "MnFe3Co4", "space_group": "Im-3m", "property": "phonon-limited electrical resistivity", "method": {"name": "Harmonic phonons and their coupling to each spin's electrons by linear response in PBEsol, without spin–orbit coupling, and then the Boltzmann equation with the spins held in the ground state's order, whose result our own script scales to the converged plasma energies", "program": "dft", "known_error": "It leaves out magnons and disorder of the spins, and in our tests it gave 0.24 to 0.79 times the measured resistivities of seven magnets that are ordered at 300 K, and Fe's current a polarisation of 21%, against 77% measured in a film (arXiv:2412.20531)."}, "notes": ["Its metals are perfectly ordered here, and a real alloy of them may not be. The resistivity is the ordered model's. Scattering by disorder is left out, and can far outweigh the phonons', so the disordered alloy's may be many times higher.", "The mesh of phonons stands for a supercell 15 Å wide.", "The current is shared between the spins by Ziman's formula, as if only phonons scattered, and no collision flipped a spin.", "Magnons and disorder of the spins are left out. They add to the resistivity and mix the two spins' currents, the more so the nearer the ordering temperature is, which isn't calculated here.", "A magnet's phonons are interpolated plainly, with no correction from the mesh for the Fermi surface, which can put λ a fifth or more off.", "These numbers are for spins that are held in order, which can itself make directions differ. If the real crystal orders only below 300 K, or not at all, then at 300 K its current isn't polarised, and any disordered moments may scatter more than the phonons do.", "It's in PBEsol since we don't run r²SCAN's linear response on magnets.", "The remaining notes are on the crystal's structure and ground state.", "r²SCAN can give a metal moments that are too large, or that the real one lacks, and can choose the wrong order."], "caution": "Some of these results are doubtful; see the notes after them.", "values": {"resistivity_300K_microohm_cm": 4.1, "current_weighted_mean_free_path_300K_nm": 49, "currents_spin_polarisation_towards_the_majority_percent": 85, "carriers_by_spin": {"majority": {"plasma_energy_eV": 4.0, "states_at_fermi_level_per_eV_per_atom": 0.14, "electron_phonon_coupling_lambda": 0.066, "transport_electron_phonon_coupling": 0.064}, "minority": {"plasma_energy_eV": 2.3, "states_at_fermi_level_per_eV_per_atom": 0.26, "electron_phonon_coupling_lambda": 0.23, "transport_electron_phonon_coupling": 0.26}}}, "structure": {"cell": {"a": 5.688}, "sites": [["Mn", "2a", 0, 0, 0], ["Fe", "6b", 0, 0.5, 0.5], ["Co", "8c", 0.25, 0.25, 0.25]], "relaxed_in": "r²SCAN", "starting_structure": "a calculated one, made by putting other elements into a structure from the Materials Project or the Crystallography Open Database and relaxing it with the learned potential PET-OMat"}, "ground_state": {"method": "r²SCAN", "program": "dft", "energy_above_hull_meV_per_atom": 0, "magnetic_order": "ferromagnetic"}, "notes_on_the_results": {"notes": ["The values aren't for the structure given, but for the one to which it relaxes again in PBEsol, where its volume is 3.7% smaller. The moments within its atoms' spheres are 8% below the ground state's, and its net moment is 18.08 μB per formula unit, against the ground state's 18.88.", "Any mean free path isn't scaled to the converged plasma energies, and its convergence wasn't checked. With an eighth of the points on the mesh for the Fermi surface, the resistivity differs by 1%. For a spin that carries much of the current, the density of states on the mesh for the Fermi surface is 3% above the converged one, so λ is probably about as much too high. The phonons' own mesh wasn't refined. The phonons were calculated directly at none of the wavevectors that would double the primitive cell, so an instability there could be missed."]}, "run_times": {"this_property": ["PBEsol single point, 2 runs (8 atoms, spin-polarised): 4 s (5×5×5 k-mesh) and 12 s (10×10×10 k-mesh) on 4 vCPUs (AMD EPYC).", "PBEsol relaxation (8 atoms, 8×8×8 k-mesh, spin-polarised, 6 steps): 14 s on 4 vCPUs (AMD EPYC).", "PBEsol DFPT electron–phonon coupling with its ground state and Boltzmann resistivity (8 atoms, 6×6×6 k-mesh, 3×3×3 q-mesh, 18×18×18 fine k- and q-mesh, spin-polarised): 21 min on 60 vCPUs (Intel Xeon).", "Together these used 21 vCPU-hours."]}}